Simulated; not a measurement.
{"formula": "NaGaSiO4", "space_group": "P6_3", "property": "elastic stiffness", "method": {"name": "r²SCAN, from the stresses under strains of about 1% with the atoms relaxed, at 0 K", "program": "dft", "known_error": "In our tests of r²SCAN on semiconductors and insulators without moments, the bulk modulus was typically 6% from the measured one (167 crystals), and the shear modulus 4%, mostly too high (57)."}, "notes": ["The constants are the independent ones, in Voigt's notation, with x along a and y in the plane of a and b.", "The first three moduli are a polycrystal's, as Hill's means of Reuss's and Voigt's bounds, and they give the sound speeds and the Debye temperature. The hydrostatic bulk modulus is a single crystal's, in the limit of zero pressure. The minimum conductivity is Cahill's estimate of what vibrations alone would carry in the same solid fully disordered, at high temperature, and isn't the crystal's.", "An elastically stable crystal can still have unstable vibrations.", "The remaining notes are on the crystal's structure and ground state.", "The gap in r²SCAN is typically 20 to 30% too narrow, by our tests."], "structure": {"cell": {"a": 8.723, "c": 8.241}, "sites": [["Na", "2a", 0, 0, 0], ["Na", "2b", "1/3", "2/3", 0.0095], ["Na", "2b", "1/3", "2/3", 0.5866], ["Ga", "6c", 0.0288, 0.343, 0.3234], ["Si", "6c", 0.0257, 0.342, 0.7085], ["O", "6c", 0.0881, 0.5345, 0.7914], ["O", "6c", 0.1048, 0.2376, 0.8111], ["O", "6c", 0.1171, 0.3811, 0.5296], ["O", "6c", 0.1885, 0.7785, 0.1921]], "relaxed_in": "r²SCAN", "starting_structure": "a calculated one from the Materials Project"}, "values": {"bulk_modulus_GPa": 54.0, "shear_modulus_GPa": 35.1, "young_modulus_GPa": 86.6, "poisson_ratio": 0.23, "elastically_stable": true, "elastic_constants_GPa": {"C11": 118, "C12": 46.4, "C13": 19.4, "C33": 90.3, "C44": 30.8}, "density_g_per_cm3": 3.39, "hydrostatic_bulk_modulus_GPa": 52.8, "bulk_modulus_bounds_GPa": [52.8, 55.2], "shear_modulus_bounds_GPa": [34.7, 35.6], "universal_anisotropy_index": 0.18, "bulk_over_shear_modulus": 1.54, "young_moduli_along_x_y_z_GPa": [98.3, 98.3, 85.7], "linear_compressibilities_along_x_y_z_per_TPa": [5.03, 5.03, 8.91], "longitudinal_sound_speed_km_per_s": 5.45, "transverse_sound_speed_km_per_s": 3.22, "mean_sound_speed_km_per_s": 3.57, "debye_temperature_K": 452, "minimum_lattice_thermal_conductivity_W_per_m_K": 1.2}, "ground_state": {"method": "r²SCAN", "program": "dft", "energy_above_hull_meV_per_atom": 0, "magnetic_order": "none"}, "run_times": {"this_property": ["r²SCAN relaxation in a fixed cell for the elastic constants, 5 runs (42 atoms, 4×4×4 k-mesh): from 16 s (3 steps) to 1.8 min (5 steps) on 16 vCPUs (AMD EPYC), summing to 5.0 min."]}}